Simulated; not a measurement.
{"formula": "BaZnBe2(BO3)2F2", "space_group": "P-3", "property": "band gap under pressure", "method": {"name": "r²SCAN, from cells of slightly less and more volume with the shape and atoms relaxed, at 0 K", "program": "dft", "known_error": "In our tests of r²SCAN on nine mostly stiff crystals without moments, the gap's dE/d ln V was on average 1.0 eV from the measured one and its dE/dP 7 meV per GPa, though a soft crystal's error per GPa can be many times that."}, "notes": ["The remaining notes are on the crystal's structure and ground state.", "The gap in r²SCAN is typically 20 to 30% too narrow, by our tests."], "values": {"gap_slope_with_pressure_meV_per_GPa": 82.1, "gap_slope_with_log_volume_eV": -7.39, "least_direct_gap_slope_with_log_volume_eV": -6.74, "hydrostatic_bulk_modulus_GPa": 90.0}, "structure": {"cell": {"a": 4.598, "c": 7.686}, "sites": [["Ba", "1a", 0, 0, 0], ["Zn", "1b", 0, 0, 0.5], ["Be", "2d", "1/3", "2/3", 0.2758], ["B", "2d", "1/3", "2/3", 0.6715], ["O", "6g", 0.0263, 0.375, 0.6719], ["F", "2d", "1/3", "2/3", 0.0652]], "relaxed_in": "r²SCAN", "starting_structure": "a calculated one from the Open Quantum Materials Database"}, "ground_state": {"method": "r²SCAN", "program": "dft", "energy_above_hull_meV_per_atom": 0, "band_gap_eV": 5.95, "magnetic_order": "none"}, "notes_on_the_results": {"notes": ["With 2% less and more volume (steps of 0.02 in ln V), and the shape and atoms relaxed, the pressure changes by +1.90 and −1.70 GPa, which is a bulk modulus of 90.0 GPa. Each 1% of volume changes a by 0.12% and c by 0.76%.", "The r²SCAN gap changes by +149 meV when squeezed and by −147 meV when stretched, so dE/d ln V is −7.39 eV and dE/dP is 82.1 meV per GPa.", "The least direct gap changes by +136 meV when squeezed and by −134 meV when stretched, so its dE/d ln V is −6.74 eV and its dE/dP is 74.9 meV per GPa."]}, "run_times": {"this_property": ["r²SCAN relaxation in a fixed cell, 5 runs (14 atoms, 320 k-points): from 9 s (3 steps) to 18 s (5 steps) on 16 vCPUs (AMD EPYC), summing to 64 s.", "r²SCAN single point with band energies, 3 runs (14 atoms, 75 k-points, bands at 51 k-points): 11 s each on 4 vCPUs (AMD EPYC), summing to 33 s.", "Together these used 19 vCPU-minutes."]}}